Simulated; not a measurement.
{"formula": "Mg(NH3)2Cl2", "space_group": "C2/m", "property": "point defect", "of": {"defect": "Cl on N's site"}, "method": {"name": "r²SCAN+rVV10 supercell at one k-point, searched from several starting structures in PBEsol, corrected for its size, and set against HSE06's band edges", "program": "VASP 6.6.1, with our DFT code for the band edges and the permittivity, and pydefect 0.10.1 for the correction"}, "notes": ["Charges from +2 to −2 were calculated, in a supercell of 88 atoms whose images lie 10.9 Å apart. There, at one mean-value k-point, away from Γ, VASP relaxed 16 defect structures with PBEsol, and then, with r²SCAN+rVV10, the best at each charge that the defect held. A relaxation stops, often at its first step in the second functional, once it is predicted to gain under 4 meV more in the first or 8 meV in the second, and that gain is counted. One that runs out of steps may have up to 50 meV left. The size correction (after Kumagai and Oba) uses a static permittivity of 4.0 to 5.5 by axis.", "Only the nearest neighbours are listed, so longer bonds may be left out.", "The remaining notes are on the crystal's structure and ground state.", "The gap in r²SCAN+rVV10 is typically 20 to 30% too narrow, by our tests."], "caution": "Some of these results are doubtful; see the notes after them.", "structure": {"cell": {"a": 8.066, "b": 8.049, "c": 3.724, "beta": 90.97}, "sites": [["Mg", "2a", 0, 0, 0], ["N", "4i", 0.2654, 0, 0.0079], ["H", "4i", 0.316, 0, 0.7599], ["H", "8j", 0.1851, 0.3989, 0.8645], ["Cl", "4h", 0, 0.2162, 0.5]], "relaxed_in": "r²SCAN+rVV10", "starting_structure": "a calculated one from the Materials Project"}, "values": {"stable_charges": null, "transition_levels": null}, "ground_state": {"method": "r²SCAN+rVV10", "program": "our DFT code", "energy_above_hull_meV_per_atom": 0, "magnetic_order": "none"}, "notes_on_the_results": {"notes": ["The perfect crystal gains by a distortion that a defect or a carrier set off in another calculation, so it is probably unstable at 0 K, and these numbers are for the undistorted form.", "The band edges are HSE06's, by our DFT code, 6.4 eV apart. Aligned by the mean electrostatic potential, HSE06's valence-band top lies 0.62 eV below r²SCAN+rVV10's, and its conduction-band bottom 0.26 eV above r²SCAN+rVV10's, whose gap is 5.49 eV with the supercell's settings. Unless it is said below, a deep level stays put while those edges move, so its depth changes by that edge's shift.", "The defect's levels aren't settled, since at a charge of +2, 0, −1 and −2 the whole cell rearranged. Started from the same rearrangement, the perfect supercell gains nothing that matters in PBEsol, so the rearrangement is the defect's own, and reaches too far for this cell.", "The study goes on without counting those runs of the defect, so none of the numbers below is settled. That leaves no calculated state at a charge of +2, −1 and −2, though one there may be stable. It may lie far lower, so any formation energy below may be far too high, and any charge beyond those that were calculated is a guess. As the Fermi level rises through the gap, the defect's charge goes from +1 to 0. (+1/0) lies 3.62 eV above the valence-band top and 2.75 eV below the conduction-band bottom.", "At a charge of +1, with one unpaired electron and 65% of the atoms' spin on one H, it has 1 H at 1.41 Å, where N had 3 H at 1.02 Å (of which 2 H are now 1.84 to 2.40 Å away), and lies 0.4 Å off the site, and 3 H atoms have moved 1.3 to 1.6 Å off their sites. At a charge of 0, it has 3 H at 1.32 to 1.55 Å, where N had 3 H at 1.02 Å, and 2 H atoms have moved 0.8 to 1.0 Å off their sites.", "Formation energy, not settled: 6.16 eV with the Fermi level in mid-gap (2.98 eV at the valence-band top and 6.60 eV at the conduction-band bottom), with chemical potentials, counted from the elements at 0 K, of −1.92 eV for Cl and −1.03 eV for N, in equilibrium with N₂ gas at 1000 K and 1 bar, solid MgCl₂ from the Materials Project and solid NH₄Cl from the Materials Project. By these energies the crystal can't form from Cl₂, H₂ and N₂ at 1000 K and 1 bar (−1.20 eV for Cl, −0.71 eV for H and −1.03 eV for N), so the growth that needs the least of those gases is taken, whether or not it is the best. Under the conditions that favour it least, it costs 0.93 eV more.", "At a charge of 0 the defect can capture a hole from the valence-band top, which frees 3.62 eV. Its luminescence isn't settled, since its levels aren't, so these numbers are only for information. The atoms then move, by 4.4 amu^½ Å in mass-weighted distance, and give 2.11 eV to phonons, so the emission peaks at 1.51 eV. Of that relaxation, 0.40 eV is the correction for the cell's size, mostly for the ions' polarisation beyond it. The motion and its forces are only those within the cell. By the forces that set off that motion, the phonons' mean energy is 39 meV, and so the Huang–Rhys factor is 54. That makes the band 0.68 eV wide at half its height in the cold, and 0.85 eV at 300 K. The two states' parabolas cross 0.27 eV up, which is the classical barrier to capture without light. Any error in HSE06's gap passes into these energies.", "At a charge of +2, 0, −1 and −2 at least one starting structure didn't settle, or rearranged the whole cell, and is left out.", "These further numbers aren't settled. States at a charge of +2, 0, −1 and −2 aren't counted, since the whole cell rearranged. If they are counted, then by r²SCAN+rVV10's own states, at +2, +1, 0, −1 and −2, (+2/0) lies 1.63 eV above the valence-band top, (0/−2) lies 1.50 eV below the conduction-band bottom and the uncounted state at a charge of −1 misses being stable by 3.07 eV. The formation energy in mid-gap is then 2.66 eV, under the conditions of growth that favour the defect most.", "The remaining notes are on the crystal's structure and ground state.", "The crystal's relaxation began in space group C2 with 11 atoms in the primitive cell, and ended within 0.03 Å of the higher symmetry of space group C2/m."], "on_the_method": {"known_error": "This sort of defect wasn't checked systematically, but donors' levels deeper than 0.1 eV were 0.4 eV from measured ones on average, and anion vacancies' 0.6 eV; formation energies were 0.5 eV off for Schottky and Frenkel pairs, nearly all in halides, and a like calculation of neutral oxygen vacancies was 0.8 eV off."}}, "run_times": {"this_property": ["Our DFT code, r²SCAN single point, 2 runs (11 atoms): 6 s (72 k-points) and 12 s (320 k-points) on 4 vCPUs (Intel Xeon).", "Our DFT code, r²SCAN single point with band energies, 3 runs (11 atoms): from 7 s (72 k-points, bands at 5 k-points) to 11 s (72 k-points, bands at 151 k-points) on 4 vCPUs (Intel Xeon), summing to 27 s.", "Our DFT code, HSE06 single point (11 atoms, 54 k-points): 15 s on 16 vCPUs (Intel Xeon).", "Our DFT code, r²SCAN DFPT Γ-point phonons, permittivity and Born charges with their ground state (11 atoms, 72 k-points, further k-points of its own for the field's response): 19 s on 16 vCPUs (Intel Xeon).", "pydefect, finite-size charge corrections, 27 runs: 2 to 4 s each on 4 vCPUs, summing to 65 s.", "Its runs, timed or not, include those on the perfect crystal, and any on an element, but not those behind its hull of competing phases."]}}